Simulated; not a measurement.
{"formula": "RbLiZrSe3", "space_group": "P2_1/m", "property": "relaxed structure and formation energy", "method": {"name": "r²SCAN+rVV10", "program": "dft"}, "notes": ["A learned potential took the relaxation's first steps, and DFT finished it. No distortion of lower symmetry was looked for, except any that an order of spins or orbitals brings, so the crystal may be unstable against one.", "The hull is built from a list of measured and predicted phases of these elements, in the same method. Most of those were relaxed by a learned potential and then loosely by DFT, which in a few left the potential's cell as it was.", "In our tests the cohesive energies of 22 transition metals missed by 0.4 eV per atom on average, and a compound carries its elements' errors in proportion.", "A label such as Se1 counts that element's sites, in the structure's order.", "The formation energy is relative to bcc Rb, bcc Li, ω-Zr (lower in r²SCAN+rVV10 than its usual form) and trigonal Se.", "The gap in r²SCAN+rVV10 is typically 20 to 30% too narrow, by our tests."], "caution": "Some of these results are doubtful; see the notes after them.", "values": {"formation_energy_eV_per_atom": -1.57, "energy_above_hull_meV_per_atom": 0, "cohesive_energy_eV_per_atom": 4.33, "band_gap_eV": 1.34, "gap_is_direct": true, "least_direct_gap_eV": 1.34, "density_g_per_cm3": 4.33, "volume_Å3_per_atom": 26.86, "magnetic_order": "none", "dimensions_of_bonding": 3, "is_polar": false, "nearest_neighbours_Å": {"Li–Se": 2.49, "Zr–Se": 2.6, "Rb–Se": 3.41}, "neighbours": {"Rb": "7 Se at 3.41 to 3.55 Å", "Li": "4 Se (3 at 2.49 and 1 at 2.56 Å) [LiSe₄ tetrahedron, angles 105 to 114°]", "Zr": "6 Se at 2.60 to 2.77 Å [ZrSe₆ octahedron, angles 84 to 96°]", "Se1": "1 Li at 2.49 Å, 2 Zr at 2.71 Å and 3 Rb (1 at 3.52 and 2 at 3.55 Å)", "Se2": "3 Zr (2 at 2.74 and 1 at 2.77 Å) and 2 Rb at 3.41 Å", "Se3": "3 Li (2 at 2.49 and 1 at 2.56 Å), 1 Zr at 2.60 Å and 2 Rb at 3.48 Å"}, "shortest_distances_of_other_pairs_Å": {"Li–Li": 2.8, "Li–Zr": 3.27, "Rb–Li": 3.9, "Rb–Rb": 3.99, "Zr–Zr": 3.99}, "lowest_mixture_of_other_formulas": [{"formula": "Li2ZrSe3", "space_group": "C2/m", "share_of_atoms": 0.5, "formation_energy_eV_per_atom": -1.54, "structure_is_by_analogy": true}, {"formula": "Rb2ZrSe3", "space_group": "Cmcm", "share_of_atoms": 0.5, "formation_energy_eV_per_atom": -1.586, "structure_is_by_analogy": true}], "energy_above_that_mixture_meV_per_atom": -8}, "structure": {"cell": {"a": 8.956, "b": 3.985, "c": 9.611, "beta": 110}, "sites": [["Rb", "2e", 0.2208, 0.25, 0.2606], ["Li", "2e", 0.0763, 0.25, 0.6016], ["Zr", "2e", 0.6803, 0.25, 0.1553], ["Se", "2e", 0.1278, 0.25, 0.8735], ["Se", "2e", 0.5322, 0.25, 0.8505], ["Se", "2e", 0.7806, 0.25, 0.4433]], "relaxed_in": "r²SCAN+rVV10", "before_relaxation": {"source": "a calculated one from the Alexandria database", "space_group": "P2_1/m", "cell": {"a": 9.189, "b": 4.021, "c": 9.792, "beta": 110.91}, "sites": [["Rb", "2e", 0.2191, 0.25, 0.2581], ["Li", "2e", 0.0774, 0.25, 0.6018], ["Zr", "2e", 0.6782, 0.25, 0.1575], ["Se", "2e", 0.1338, 0.25, 0.8719], ["Se", "2e", 0.5315, 0.25, 0.8519], ["Se", "2e", 0.7824, 0.25, 0.4439]]}}, "notes_on_the_results": {"notes": ["Through its 4 Se, Li shares edges with 2 Li and 2 Zr, and corners with 2 Li (Li–Se–Li 107°) and 1 Zr. Through its 6 Se, Zr shares edges with 2 Li and 4 Zr, and a corner with 1 Li. That count leaves out Rb.", "Another structure of this formula, one from OQMD in space group Pnma, lies 1 meV per atom below the crystal, which counts as a tie, and has nearly the same volume.", "No moments survive from a start with parallel spins.", "The band gap is direct, at Γ. The conduction bands are as low at the zone-boundary point k = (0, 0, 0.5), to within 0.01 eV. Here k is in the reciprocal axes of the conventional cell."], "on_the_method": {"known_error": "On compounds with a large volume per atom in our tests, it missed measured formation enthalpies by 0.06 eV per atom and volumes by 1.7% on average. Its competing phases and elements may have used any of our builds. Put on one zero, their energies agreed within 0.13 meV per atom in nine of ten, but about one magnetic run in fifty ended in another state."}}, "run_times": {"relaxation_and_ground_state": ["The learned potential PET-MAD, first guess at the structure, which DFT may not use (12 atoms): 11 s on 4 vCPUs (AMD EPYC).", "r²SCAN+rVV10 single point (12 atoms, 32 k-points, spin-polarised): 22 s on 4 vCPUs (Intel Xeon).", "r²SCAN+rVV10 single point (12 atoms, 120 k-points): 9 s on 16 vCPUs (Intel Xeon).", "r²SCAN+rVV10 relaxation (12 atoms, 32 k-points, 6 steps): 13 s on 16 vCPUs (Intel Xeon).", "r²SCAN+rVV10 single point with band energies (12 atoms, 32 k-points, bands at 85 k-points): 14 s on 16 vCPUs (Intel Xeon).", "r²SCAN+rVV10 single point with band energies, 3 runs (12 atoms, 32 k-points): from 20 s (bands at 9 k-points) to 33 s (bands at 25 k-points) on 4 vCPUs (Intel Xeon), summing to 75 s.", "Together these used 17 vCPU-minutes."]}}